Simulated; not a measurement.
{"formula": "Li5YO4", "space_group": "P2/m", "property": "effective masses", "method": {"name": "r²SCAN without spin–orbit coupling or phonons, as the bare bands' conductivity masses, averaged over each edge's carriers at 300 K", "program": "The DFT code and BoltzTraP2 26.3.1", "known_error": "In our tests against HSE06 with spin–orbit coupling, r²SCAN's mean masses were 8% off for the electrons of 12 semiconductors and 13% off for the holes of nine, which were mostly too light."}, "notes": ["A carrier's mass is the harmonic mean over directions.", "The distance to the next band is the least at one k-point, among the states within 0.1 eV of the edge.", "The remaining notes are on the crystal's structure and ground state.", "The gap in r²SCAN is typically 20 to 30% too narrow, by our tests."], "values": {"electron_mass_mₑ": 1.0, "electron_masses_by_direction_mₑ": {"along b": 0.48, "at 4° from [10−1]": 1.8, "at 6° from [101]": 3.5}, "electron_density_of_states_mass_mₑ": 1.4, "effective_density_of_conduction_states_at_300_K_per_cm3": 4e+19, "conduction_bottom_at": "Γ", "distance_to_the_next_conduction_band_eV": 1.0, "hole_mass_mₑ": 1.7, "hole_masses_by_direction_mₑ": {"at 4° from [101]": 0.67, "at 6° from [10−1]": 5.3, "along b": 14}, "hole_density_of_states_mass_mₑ": 4.1, "effective_density_of_valence_states_at_300_K_per_cm3": 2.1e+20, "valence_top_at": "Γ", "distance_to_the_next_valence_band_eV": 0.06}, "structure": {"cell": {"a": 5.322, "b": 3.307, "c": 5.525, "beta": 91.37}, "sites": [["Li", "1a", 0, 0, 0], ["Li", "2m", 0.3945, 0, 0.6884], ["Li", "2n", 0.3572, 0.5, 0.144], ["Y", "1f", 0, 0.5, 0.5], ["O", "2m", 0.2364, 0, 0.3296], ["O", "2n", 0.2685, 0.5, 0.8181]], "relaxed_in": "r²SCAN", "starting_structure": "a calculated one from the Open Quantum Materials Database"}, "ground_state": {"method": "r²SCAN", "program": "dft", "energy_above_hull_meV_per_atom": 39, "magnetic_order": "none"}, "run_times": {"this_property": ["r²SCAN single point with band energies, 2 runs (10 atoms, 90 k-points): 4 s (bands at 1 k-point) and 6 s (bands at 154 k-points) on 4 vCPUs (Intel Xeon).", "r²SCAN single point with band energies, 4 runs (10 atoms, 90 k-points): from 4 s (bands at 257 k-points) to 9 s (bands at 320 k-points) on 16 vCPUs, summing to 25 s.", "BoltzTraP2, band interpolation and Boltzmann transport (10 atoms, 6 bands, 672 irreducible k-points): 12 s on 4 vCPUs (Intel Xeon).", "Together these used 8.1 vCPU-minutes."]}}